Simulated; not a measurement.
{"formula": "Mg2IrAg", "space_group": "P4/mmm", "property": "orbital make-up of the electronic states", "method": {"name": "r²SCAN, with Löwdin's projections of the states", "program": "our DFT code", "known_error": "In our tests on 61 crystals, our DFT code and VASP agreed within 0.05 eV on a centre and 1 point on a share nine times in ten, but another choice of orbitals often changes a share by 10 to 60% of itself, and typically moves a centre by 0.1 eV, or by 0.3 for an early metal's d and 0.7 for a metal's p."}, "notes": ["Our DFT code projects the states on free atoms' orbitals, made orthogonal by Löwdin's method, and our own script averages over energy, so counts and shares are approximate.", "A shell's centre is the mean energy of the middle 80% of its filled states, over all its element's atoms, and its marks are the means around their 10% and 90% points. Its count includes its share of the bonds, so a formally empty shell has one too.", "Energies are from the Fermi level, and states are counted down to −12 eV. A shell may have gaps between its marks, so its centre is a mean and needn't be a level. Weight in a distant band can pull a mark far out, and the centre too.", "Densities of states are of both spins, and are converged to about 5%, except beside narrow peaks and in dips. Those at the Fermi level are averaged over about 0.1 eV, so beside a steep edge they take in its tail.", "These states are calculated without spin–orbit coupling, which would split Ir 5d."], "caution": "Some of these results are doubtful; see the notes after them.", "structure": {"cell": {"a": 4.484, "c": 3.176}, "sites": [["Mg", "2e", 0, 0.5, 0.5], ["Ir", "1a", 0, 0, 0], ["Ag", "1c", 0.5, 0.5, 0]], "relaxed_in": "r²SCAN", "starting_structure": "a calculated one from the Open Quantum Materials Database"}, "values": {"filled_shells": {"Ir 5d": {"electrons_per_atom": 8.7, "centre_eV": -2.11, "lower_mark_eV": -3.7, "upper_mark_eV": -1.0}, "Ag 4d": {"electrons_per_atom": 9.9, "centre_eV": -5.67, "lower_mark_eV": -6.3, "upper_mark_eV": -4.7}}, "states_at_the_fermi_level_per_eV_per_atom": 0.29, "mean_states_per_eV_per_atom_in_ranges_from_the_fermi_level": {"−1.5 to 0 eV": 0.55, "−0.3 to 0 eV": 0.29, "0 to 0.3 eV": 0.27, "0 to 1.5 eV": 0.31}, "shares_at_the_fermi_level_percent": {"Ir 5d": 34, "Ag 4d": 4, "the rest": 62}, "states_at_the_fermi_level_per_eV_per_atom_of_its_element": {"Ir 5d": 0.39, "Ag 4d": 0.041}}, "ground_state": {"method": "r²SCAN", "program": "our DFT code", "energy_above_hull_meV_per_atom": 13, "magnetic_order": "none"}, "notes_on_the_results": {"notes": ["Within 1.5 eV of the Fermi level the density of states, per eV and atom and averaged over about 0.1 eV, is highest (1.14) at −1.10 eV. Within 1.5 eV of the Fermi level it is lowest (0.25) at −0.40 eV.", "The rest of the states lies in shells that aren't named, such as most elements' outer s, or in no orbital, as between the atoms. At the Fermi level it is so large that the named shells are a poor description. Most metals' empty p shells aren't projected on, so their neighbours' counts and shares take in part of that weight.", "The remaining notes are on the crystal's structure and ground state.", "The crystal lies 13 meV per atom above another structure of this formula, one from OQMD in space group P4/mmm too but with its atoms arranged differently."]}, "run_times": {"this_property": ["Our DFT code, r²SCAN single point with density of states (4 atoms, 704 k-points, 4,725-point k-mesh for the density of states): 18 s on 4 vCPUs (Intel Xeon)."]}}